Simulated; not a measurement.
{"formula": "Co3Ga", "space_group": "P6_3/mmc", "property": "orbital make-up of the electronic states", "method": {"name": "r²SCAN, with Löwdin's projections of the states", "program": "our DFT code", "known_error": "In our tests on 61 crystals, our DFT code and VASP agreed within 0.05 eV on a centre and 1 point on a share nine times in ten, but another choice of orbitals often changes a share by 10 to 60% of itself, and typically moves a centre by 0.1 eV, or by 0.3 for an early metal's d and 0.7 for a metal's p."}, "notes": ["Our DFT code projects the states on free atoms' orbitals, made orthogonal by Löwdin's method, and our own script averages over energy, so counts and shares are approximate.", "A shell's centre is the mean energy of the middle 80% of its filled states, over all its element's atoms, and its marks are the means around their 10% and 90% points. Its count includes its share of the bonds, so a formally empty shell has one too.", "Energies are from the Fermi level, and states are counted down to −12 eV, or −17 for Ga 4s and Ga 4p. A shell may have gaps between its marks, so its centre is a mean and needn't be a level. Weight in a distant band can pull a mark far out, and the centre too.", "Densities of states are of both spins, and are converged to about 5%, except beside narrow peaks and in dips. Those at the Fermi level are averaged over about 0.1 eV, so beside a steep edge they take in its tail.", "The rest of the states lies in shells that aren't named, such as most elements' outer s, or in no orbital, as between the atoms. Most metals' empty p shells aren't projected on, so their neighbours' counts and shares take in part of that weight.", "The remaining notes are on the crystal's structure and ground state.", "r²SCAN puts the magnetic metals Cr, Fe and Co too low in energy beside many of their compounds, so one that has been made can seem unstable, most of all where that element is among its competing phases.", "r²SCAN can give a metal moments that are too large, or that the real one lacks, and can choose the wrong order."], "caution": "The crystal's structure or ground state is in some doubt; see the notes after the results.", "values": {"filled_shells": {"Co 3d": {"electrons_per_atom": 7.8, "centre_eV": -2.79, "lower_mark_eV": -4.8, "upper_mark_eV": -0.8}, "Ga 4s": {"electrons_per_atom": 1.3, "centre_eV": -7.97, "lower_mark_eV": -10.3, "upper_mark_eV": -3.3}, "Ga 4p": {"electrons_per_atom": 2.8, "centre_eV": -4.32, "lower_mark_eV": -7.6, "upper_mark_eV": -1.3}}, "states_at_the_fermi_level_per_eV_per_atom": 1.18, "mean_states_per_eV_per_atom_in_ranges_from_the_fermi_level": {"−1.5 to 0 eV": 0.82, "−0.3 to 0 eV": 1.04, "0 to 0.3 eV": 1.14, "0 to 1.5 eV": 0.93}, "shares_at_the_fermi_level_percent": {"Co 3d": 90, "Ga 4p": 5, "Ga 4s": 1, "the rest": 4}, "states_at_the_fermi_level_per_eV_per_atom_of_its_element": {"Co 3d": 1.41, "Ga 4s": 0.045, "Ga 4p": 0.24}}, "structure": {"cell": {"a": 5.035, "c": 4.147}, "sites": [["Co", "6h", 0.8343, 0.6686, 0.25], ["Ga", "2c", "1/3", "2/3", 0.25]], "relaxed_in": "r²SCAN", "starting_structure": "a calculated one from the Materials Project"}, "ground_state": {"method": "r²SCAN", "program": "our DFT code", "energy_above_hull_meV_per_atom": 82, "magnetic_order": "ferromagnetic"}, "notes_on_the_results": {"notes": ["Within 1.5 eV of the Fermi level the density of states, per eV and atom and averaged over about 0.1 eV, is highest (1.73) at +0.60 eV. It stays above half of that from −0.33 to +0.83 eV. Within 1.5 eV of the Fermi level it is lowest (0.35) at the upper end of that range.", "The remaining notes are on the crystal's structure and ground state.", "The search of magnetic orders also led to another form, with space group Cmcm and 11.41 Å³ per atom, which is 3 meV per atom lower.", "Another structure of this formula, one built by analogy with a form of Fe₃Ga, in space group Fm-3m, lies 71 meV per atom below the crystal."]}, "run_times": {"this_property": ["Our DFT code, r²SCAN single point with density of states (8 atoms, 576 k-points, 3,600-point k-mesh for the density of states, spin-polarised): 24 s on 16 vCPUs (AMD EPYC)."]}}